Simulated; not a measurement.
{"material": "amorphous Hf₉₂Si₈ oxynitride with 48% N", "family": "amorphous high-κ oxides", "design": {"base": "Hf", "second": "Si", "second_percent": 8, "third": null, "third_percent": 0, "fourth": null, "fourth_percent": 0, "nitrogen": 48}, "nominal_atomic_percent": {"Hf": 35.21, "N": 29.63, "O": 32.1, "Si": 3.06}, "method": "One cell of this glass, which learned potentials quenched from the melt and DFT then relaxed. One cell's values scatter about the glass's. Springs kept the hot anions from pairing. So fast a quench leaves more disorder than a real glass has, and the composition may really crystallise or unmix. VASP then calculated the cells in r²SCAN+rVV10 at one k-point, without spin. A cell counts as relaxed if no force is over 0.15 eV/Å. A learned potential proposes how the ions follow a strain or a field, and directions in which it slides are pinned. That can leave one cell's modulus a fifth too high. The moduli are Voigt's averages, an upper bound. Neighbours are counted within 1.32 times the cation's usual distance to its three nearest anions, and their means are over the cations. The mean bond length averages each kind of bond's median. The formation energy is from the elements' crystals and molecules, whose runs had their own cutoff and k-meshes, with no correction. The electrons' responses are plain r²SCAN's. The spectrum is of independent electrons on a finer mesh, with the empty bands raised by HSE06's shift. Tauc's line is fitted where α is 30,000 to 200,000 per cm, and no gap is given where it ends well below the cells' lowest transitions. The index is at 633 nm, from ε∞ in a finite field, with that spectrum's dispersion.", "check_against_measurements": {"summary": "Against measurements on dense films and bulk glasses of oxides and oxynitrides, this method's mean error, and its root-mean-square error in a change, were: density 1% low and 5% (45 cases); Young's modulus 18% low and 21% (29 cases); index 1% high and 3% (34 cases); dielectric constant κ 3% low and 37% (76 cases); Tauc gap 13% low and 23% (31 cases, and 1 with no value). Over amorphous materials of all sorts, they were 1% high and 2% for 50 bond lengths, and 1% high and 13% for 53 coordination numbers. No formation energy or thermal conductivity was compared.", "properties": {"density": {"bar": "met", "least_change_taken_as_resolved": "12%"}, "Young's modulus": {"bar": "missed, with an error in a change of 21% (23% among films), against a bar of 11% and 64% for predicting no change", "least_change_taken_as_resolved": "26%"}, "refractive index": {"bar": "missed, with an error in a change of 4.1% among films, against a bar of 3.5% and 19% for predicting no change", "least_change_taken_as_resolved": "7%"}, "dielectric constant κ": {"bar": "missed, with an error in a change of 37% (45% among films), against a bar of 15% and 90% for predicting no change", "least_change_taken_as_resolved": "57%"}, "Tauc gap": {"bar": "missed, with an error in a change of 23%, against a bar of 9% and 39% for predicting no change", "least_change_taken_as_resolved": "26%"}, "mean bond length": {"bar": "missed, with an error in a change of 2.7% among films, against a bar of 2% and 22% for predicting no change", "least_change_taken_as_resolved": "4%"}, "mean coordination number": {"bar": "missed, with an error in a change of 13% (15% among films), against a bar of 10% and 69% for predicting no change", "least_change_taken_as_resolved": "17%"}}}, "atoms_in_the_cell": {"Hf": 36, "N": 30, "O": 33, "Si": 3}, "density_g_per_cm3": 9.662, "youngs_modulus_gpa": 163.908, "mean_coordination": 5.923, "mean_bond_length_angstrom": 2.119, "formation_energy_ev_per_atom": -2.686, "bulk_modulus_gpa": 150.554, "shear_modulus_gpa": 62.155, "failures": [], "structure_from_the_learned_potential": {"cubic_cell_side_angstrom": 10.873, "positions_angstrom": {"Hf": [[1.053, 1.792, 6.72], [10.003, 5.766, 8.003], [9.207, 10.843, 9.099], [8.241, 6.491, 4.946], [5.609, 0.264, 2.96], [3.196, 8.912, 2.475], [6.761, 6.314, 1.376], [0.074, 3.443, 2.29], [5.478, 5.348, 3.882], [0.573, 2.047, 10.084], [5.084, 3.631, 1.05], [0.772, 6.126, 0.337], [9.037, 2.545, 7.325], [4.398, 9.28, 8.044], [2.723, 10.242, 5.365], [0.407, 4.808, 5.247], [8.072, 3.235, 3.877], [8.876, 7.875, 10.33], [0.601, 0.368, 3.056], [3.468, 2.568, 4.069], [6.16, 9.658, 0.045], [6.263, 1.219, 6.338], [6.698, 5.769, 9.103], [8.673, 1.15, 1.53], [2.61, 5.967, 2.901], [7.59, 8.842, 7.448], [2.48, 6.992, 6.665], [8.281, 8.762, 2.803], [1.417, 9.7, 8.669], [3.013, 0.907, 0.962], [3.422, 1.493, 8.763], [10.555, 9.253, 5.642], [5.571, 8.328, 4.649], [6.253, 1.612, 9.744], [8.776, 3.843, 10.608], [3.585, 6.734, 10.163]], "N": [[6.502, 4.393, 2.324], [9.344, 1.693, 10.46], [2.917, 10.706, 7.533], [2.824, 8.256, 8.979], [4.393, 10.096, 1.298], [2.208, 5.285, 10.001], [7.054, 6.972, 3.326], [1.181, 8.638, 6.774], [8.834, 4.202, 8.546], [7.725, 9.399, 9.466], [7.4, 8.275, 0.972], [9.307, 9.754, 7.12], [9.784, 10.256, 1.987], [4.326, 7.17, 3.221], [6.877, 0.538, 0.6], [1.095, 5.459, 7.366], [8.11, 5.849, 10.822], [4.249, 9.852, 4.04], [4.311, 2.145, 10.561], [10.674, 1.129, 8.165], [7.054, 7.586, 6.002], [3.626, 5.392, 7.798], [1.082, 1.894, 1.341], [2.044, 0.536, 10.006], [10.566, 9.577, 10.1], [1.979, 2.931, 8.417], [10.667, 3.214, 6.283], [7.881, 2.242, 5.701], [6.917, 9.785, 3.737], [2.543, 7.143, 1.102]], "O": [[8.235, 6.992, 8.428], [1.466, 9.908, 1.437], [10.572, 6.786, 9.611], [5.237, 5.618, 0.068], [5.514, 7.512, 9.092], [6.057, 10.094, 6.816], [4.466, 2.05, 2.249], [2.551, 0.847, 3.228], [7.278, 1.62, 2.941], [6.688, 3.478, 10.417], [9.896, 6.185, 6.064], [3.872, 8.548, 6.195], [3.855, 4.424, 2.704], [10.055, 1.807, 3.324], [0.524, 0.237, 5.245], [4.811, 6.31, 5.683], [9.742, 4.522, 3.922], [6.164, 4.74, 7.513], [2.789, 1.559, 5.661], [10.814, 4.098, 0.096], [9.53, 8.106, 4.278], [4.492, 3.938, 5.382], [7.655, 1.201, 8.245], [1.584, 3.607, 3.941], [1.555, 9.279, 3.906], [8.93, 3.275, 1.74], [1.923, 6.276, 4.819], [5.203, 1.442, 4.657], [5.127, 10.645, 9.372], [7.157, 4.757, 4.92], [10.409, 7.818, 1.12], [0.759, 5.393, 2.215], [5.225, 2.024, 7.852]], "Si": [[10.851, 9.409, 0.896], [4.809, 4.992, 6.658], [2.206, 4.646, 8.411]]}}, "structure_relaxed_by_dft": {"cubic_cell_side_angstrom": 10.863, "positions_angstrom": {"Hf": [[0.827, 2.083, 6.521], [10.036, 5.633, 7.915], [9.24, 10.849, 9.038], [8.284, 6.479, 4.9], [5.57, 0.282, 2.872], [3.187, 8.922, 2.429], [6.674, 6.311, 1.403], [0.064, 3.399, 2.305], [5.481, 5.316, 3.972], [0.552, 2.118, 10.021], [5.026, 3.57, 1.059], [0.756, 6.081, 0.384], [8.858, 2.659, 7.39], [4.538, 9.197, 7.992], [2.725, 10.281, 5.378], [0.393, 5.0, 5.186], [8.045, 3.234, 3.875], [8.913, 7.838, 10.283], [0.621, 0.373, 3.074], [3.441, 2.536, 4.197], [6.173, 9.588, 0.015], [6.251, 1.172, 6.307], [6.793, 5.731, 9.067], [8.62, 1.13, 1.531], [2.689, 6.019, 2.884], [7.703, 8.778, 7.389], [2.662, 6.978, 6.632], [8.302, 8.762, 2.735], [1.497, 9.566, 8.54], [2.99, 0.877, 0.774], [3.316, 1.541, 8.498], [10.626, 9.181, 5.56], [5.632, 8.364, 4.575], [6.136, 1.564, 9.72], [8.706, 3.85, 10.684], [3.593, 6.639, 10.091]], "N": [[6.418, 4.394, 2.367], [9.372, 1.671, 10.493], [3.056, 10.569, 7.55], [2.882, 8.114, 8.811], [4.367, 10.079, 1.236], [2.134, 5.243, 10.011], [7.069, 6.992, 3.327], [1.372, 8.69, 6.609], [8.611, 4.279, 8.648], [7.774, 9.378, 9.403], [7.431, 8.227, 0.922], [9.449, 9.693, 7.114], [9.798, 10.265, 1.934], [4.427, 7.147, 3.167], [6.839, 0.494, 0.618], [1.206, 5.566, 7.3], [8.056, 5.827, 10.853], [4.231, 9.832, 3.967], [4.223, 2.16, 10.439], [10.515, 1.343, 8.014], [7.017, 7.518, 5.974], [3.708, 5.3, 7.963], [1.183, 1.907, 1.408], [1.972, 0.593, 9.856], [10.604, 9.543, 10.026], [1.813, 2.979, 8.348], [10.419, 3.687, 6.519], [7.843, 2.211, 5.679], [6.932, 9.816, 3.649], [2.553, 7.118, 1.066]], "O": [[8.291, 6.96, 8.395], [1.503, 9.946, 1.392], [10.548, 6.617, 9.593], [5.186, 5.53, 0.094], [5.546, 7.496, 9.145], [6.164, 10.043, 6.778], [4.327, 2.002, 2.232], [2.497, 0.844, 3.584], [7.197, 1.669, 2.926], [6.68, 3.313, 10.608], [9.956, 6.468, 6.097], [4.008, 8.562, 6.124], [3.784, 4.361, 2.897], [10.035, 1.798, 3.354], [0.486, 0.284, 5.278], [4.632, 6.223, 5.761], [9.684, 4.629, 3.927], [6.219, 4.695, 7.489], [2.788, 1.662, 6.003], [10.769, 4.06, 0.175], [9.553, 8.093, 4.173], [4.548, 3.841, 5.477], [7.606, 1.21, 8.268], [1.445, 3.428, 4.311], [1.5, 9.321, 3.869], [8.904, 3.258, 1.804], [1.939, 6.362, 4.753], [5.116, 1.362, 4.671], [5.17, 10.572, 9.348], [7.175, 4.76, 4.945], [10.441, 7.822, 1.084], [0.867, 5.288, 2.294], [5.206, 2.005, 7.813]], "Si": [[0.008, 9.43, 0.843], [4.802, 4.898, 6.747], [2.178, 4.662, 8.405]]}}, "run_times": ["melt and quench on the learned potential PET-MAD-S 1.6 (with VASP's single points, to correct its pressure), 6 runs (99 to 102 atoms): 6,364 to 9,422 s each on 4 vCPUs (AMD EPYC).", "r²SCAN+rVV10 relaxation in VASP, 6 runs (99 to 102 atoms): 285 to 1,475 s each on 16 vCPUs (AMD EPYC, Intel Xeon).", "r²SCAN response to a field in VASP, 4 runs (99 to 102 atoms): 1,009 to 1,511 s each on 16 vCPUs (AMD EPYC, Intel Xeon).", "r²SCAN+rVV10 force constants in VASP, 4 runs (99 to 102 atoms): 300 to 882 s each on 16 vCPUs (AMD EPYC).", "r²SCAN+rVV10 elastic constants in VASP, 6 runs (99 to 102 atoms): 784 to 1,303 s each on 16 vCPUs (AMD EPYC, Intel Xeon).", "HSE06 levels in VASP, 4 runs (99 to 102 atoms): 201 to 398 s each on 16 vCPUs (AMD EPYC, Intel Xeon).", "r²SCAN optical spectrum in VASP, 4 runs (99 to 102 atoms): 386 to 637 s each on 16 vCPUs (AMD EPYC, Intel Xeon)."]}